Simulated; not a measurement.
{"formula": "Zr6CoAs2", "space_group": "P-62m", "property": "electron–phonon coupling and superconductivity", "method": {"name": "Harmonic phonons and their coupling to the electrons by linear response in r²SCAN, without spin–orbit coupling, and then the isotropic Eliashberg equations, with an assumed μ* of 0.13, the conventional value (arXiv:cond-mat/9604124), which we take at the phonons' root mean square energy", "program": "dft", "known_error": "In our tests on 39 superconductors it gave 0.3 to 5.5 times the measured transition temperature, and typically 1.3 times, on 20 its λ was typically 1.5 times the value inferred from experiment, and a few metals that hardly superconduct, or don't, got transitions of up to 12 K."}, "notes": ["The mesh of phonons stands for a supercell 14 Å wide. The electrons' smearing of 0.4 eV, with which the phonons were calculated, can hide a weak charge-density wave. For the sums over the Fermi surface, the phonons and their coupling were interpolated onto a much denser mesh.", "Our own script gets the gap at 0 K, which is Δ and not 2Δ, from the isotropic transition by Mitrović's fit, the coherence length from that gap, and the penetration depth from λ and the plasma energy, as means over directions for a crystal without defects.", "The remaining notes are on the crystal's structure and ground state.", "r²SCAN puts the magnetic metals Cr, Fe and Co too low in energy beside many of their compounds, so one that has been made can seem unstable, most of all where that element is among its competing phases."], "caution": "Some of these results are doubtful; see the notes after them.", "values": {"electron_phonon_coupling_lambda": 0.52, "lambda_by_the_element_that_moves": {"Zr": 0.37, "Co": 0.07, "As": 0.09}, "three_lowest_branches_share_of_lambda_percent": 30, "most_strongly_coupled_share_of_the_zone_that_gives_half_of_lambda_percent": 38, "superconducting_temperature_K": 1.5, "superconducting_temperature_at_other_mu_star_K": {"0.10": 2.5, "0.16": 0.82}, "superconducting_temperature_anisotropic_K": 1.6, "superconducting_temperature_by_mcmillans_formula_K": 1.7, "superconducting_temperature_by_allen_and_dynes_formula_K": 1.7, "superconducting_gap_meV": 0.23, "gap_spread_percent": 64, "london_penetration_depth_nm": 75, "coherence_length_nm": 200, "sommerfeld_coefficient_with_phonon_enhancement_mJ_per_K2_per_mol_of_formula_units": 23, "states_of_both_spins_at_fermi_level_per_eV_per_atom": 0.73, "plasma_energy_eV": 3.3, "root_mean_square_fermi_speed_1e6_m_per_s": 0.33, "coupling_weighted_logarithmic_mean_phonon_energy_meV": 16, "coupling_weighted_root_mean_square_phonon_energy_meV": 18, "lambda_times_mean_square_phonon_energy_meV2": 170, "phonon_energy_below_which_half_of_lambda_lies_meV": 16, "highest_phonon_energy_meV": 30}, "structure": {"cell": {"a": 7.508, "c": 3.568}, "sites": [["Zr", "3f", 0.4137, 0, 0], ["Zr", "3g", 0.7538, 0, 0.5], ["Co", "1a", 0, 0, 0], ["As", "2d", "1/3", "2/3", 0.5]], "relaxed_in": "r²SCAN", "starting_structure": "a calculated one from the Materials Project"}, "ground_state": {"method": "r²SCAN", "program": "dft", "energy_above_hull_meV_per_atom": 11, "magnetic_order": "none"}, "notes_on_the_results": {"notes": ["The density of states is averaged over much less than 0.1 eV, and a mean over that range differs from it.", "The anisotropic transition temperature is from equations that let the gap vary over the Fermi surface, and follow the density of states away from the Fermi level. At a quarter of that temperature, the middle 90% of the states at the Fermi level have gaps of 0.15 to 0.30 meV, a spread of 64% of their mean.", "With an eighth of the points on the mesh for the Fermi surface, λ comes out within 1%, and the transition within 0.1 K. The full mesh's density of states is within 3% of the converged one. The phonons' own mesh wasn't refined."]}, "run_times": {"this_property": ["r²SCAN single point, 2 runs (9 atoms): 14 s (63 k-points) and 41 s (686 k-points) on 4 vCPUs (Intel Xeon).", "r²SCAN relaxation (9 atoms, 275 k-points, 4 steps): 23 s on 4 vCPUs (Intel Xeon).", "r²SCAN DFPT electron–phonon coupling with its ground state, Boltzmann resistivity and Eliashberg equations (9 atoms, 128 k-points, 16-point q-mesh, 3,456-point fine k- and q-mesh): 12 min on 60 vCPUs (Intel Xeon).", "Together these used 12 vCPU-hours."]}}